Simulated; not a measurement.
{"formula": "Sr2CuAu6Sn", "space_group": "C2/m", "property": "Mössbauer parameters", "of": {"nucleus": "119Sn"}, "method": {"name": "r²SCAN", "program": "dft", "known_error": "In our tests its isomer shifts missed 27 measured ones by 0.12 mm/s on average, and its splittings were typically a quarter off, and too large for tin(II)."}, "notes": ["The parameters are for atoms at rest. Velocities are for the γ ray of 23.87 keV. The splitting has the sign of eQVzz, for the excited level's tabulated quadrupole moment Q of −132 mb (Stone, IAEA, INDC(NDS)-0833, 2021).", "The isomer shift is against CaSnO₃ or SnO₂, from the density at the nucleus by a straight line that is fitted to the measured shifts of 27 sites. How well it ranks similar crystals hasn't been tested.", "Spin–orbit coupling is left out, which can move the gradients at and beside Au and Sn. In our tests it moved some heavy elements' by next to nothing, and Bi's in Bi₂Se₃ by over half."], "structure": {"cell": {"a": 13.107, "b": 5.589, "c": 9.019, "beta": 133.87}, "sites": [["Sr", "4i", 0.2535, 0, 0.7938], ["Cu", "2a", 0, 0, 0], ["Au", "4i", 0.242, 0, 0.3836], ["Au", "8j", 0.0002, 0.2473, 0.7604], ["Sn", "2d", 0, 0.5, 0.5]], "relaxed_in": "r²SCAN", "starting_structure": "a calculated one from the Alexandria database"}, "values": {"sites": {"Sn": {"isomer_shift_mm_per_s": 1.8, "quadrupole_splitting_mm_per_s": 0.65, "Vzz_1e21_V_per_m2": -7.43, "asymmetry": 0.57, "Vzz_axis": "along b"}}}, "ground_state": {"method": "r²SCAN", "program": "dft", "energy_above_hull_meV_per_atom": 89, "magnetic_order": "none"}, "notes_on_the_results": {"notes": ["By Löwdin's projections, Sn's valence shell holds 1.51 s and 3.13 p electrons, of which the p orbital along the axis of Vzz holds 1.13 electrons, and the two across it 1.00 each on average. These counts move charge from anions to cations, so they compare only between sites with like neighbours, and to about 0.03 electron. In our tests an imbalance of under 0.2 electron followed the gradient poorly. In a few test crystals an s electron was worth about +3.6 mm/s of shift, and a p electron −0.4."]}, "run_times": {"this_property": ["r²SCAN single point with electric field gradients, 2 runs (10 atoms): 43 s (1,944 k-points) and 65 s (864 k-points) on 16 vCPUs.", "r²SCAN single point (10 atoms, 360 k-points): 19 s on 16 vCPUs (AMD EPYC).", "Together these used 34 vCPU-minutes."]}}